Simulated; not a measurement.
{"formula": "AgPb2Cl6", "space_group": "P4_2/mnm", "property": "electric field gradients and quadrupole couplings", "method": {"name": "r²SCAN+rVV10", "program": "dft", "known_error": "In our tests on 74 crystals, 83 quadrupole couplings of various elements lay typically 10% from the measured ones, and within 25% four times in five, though small ones can be far off."}, "notes": ["The gradients are for atoms at rest. Vzz is the tensor's principal value of largest size. A coupling is the size of eQVzz/h, for the isotope's tabulated quadrupole moment Q (Stone, IAEA, INDC(NDS)-0833, 2021). A site's number counts its element's sites in the structure's order.", "Spin–orbit coupling is left out, which can move the gradients at and beside Pb. In our tests it moved some heavy elements' by next to nothing, and Bi's in Bi₂Se₃ by over half.", "We haven't compared a gradient at Pb with measurement, so the known error doesn't cover it."], "caution": "Some of these results are doubtful; see the notes after them.", "values": {"sites": {"Ag": {"Vzz_1e21_V_per_m2": -5.64, "asymmetry": 0.14}, "Pb": {"Vzz_1e21_V_per_m2": 6.9, "asymmetry": 0.44}, "Cl1": {"Vzz_1e21_V_per_m2": -11.2, "asymmetry": 0.13, "Vzz_axis": "at right angles to c", "isotope": "35Cl", "quadrupole_coupling_size_MHz": 22.1, "highest_NQR_line_MHz": 11.1}, "Cl2": {"Vzz_1e21_V_per_m2": 11.6, "asymmetry": 0.96, "Vzz_axis": "at 24° to its shortest bond (to Ag)", "isotope": "35Cl", "quadrupole_coupling_size_MHz": 22.9, "highest_NQR_line_MHz": 13.1}}}, "structure": {"cell": {"a": 6.487, "c": 12.448}, "sites": [["Ag", "2a", 0, 0, 0], ["Pb", "4e", 0, 0, 0.3331], ["Cl", "4f", 0.2938, 0.2938, 0], ["Cl", "8j", 0.3048, 0.3048, 0.3488]], "relaxed_in": "r²SCAN+rVV10", "starting_structure": "a calculated one from the Alexandria database"}, "ground_state": {"method": "r²SCAN+rVV10", "program": "dft", "energy_above_hull_meV_per_atom": 86, "magnetic_order": "none"}, "notes_on_the_results": {"notes": ["By Löwdin's projections, Cl1's p orbital along the axis of Vzz holds 1.96 electrons, and the two across it 1.76 each on average; Cl2's p orbital along the axis of Vzz holds 1.70 electrons, and the two across it 1.88 each on average. These counts move charge from anions to cations, so they compare only between sites with like neighbours, and to about 0.03 electron. In our tests an imbalance of under 0.2 electron followed the gradient poorly.", "At Ag and Pb, a coarser mesh of k-points may change the gradient by up to a quarter, or by 0.04 × 10²¹ V/m² where it is small.", "Where the asymmetry is near 1, Vzz's sign and axis say little.", "The remaining notes are on the crystal's structure and ground state.", "In our runs, under 1% of the halogen-rich crystals that began from a measured structure were metals without moments. So the real crystal may distort, split its valences or take moments, and have a gap, though HSE06 seldom opened one in such a metal's own structure."]}, "run_times": {"this_property": ["r²SCAN+rVV10 single point with electric field gradients, 2 runs (18 atoms): 21 s (192 k-points) and 35 s (384 k-points) on 16 vCPUs (Intel Xeon).", "r²SCAN+rVV10 single point (18 atoms, 192 k-points): 34 s on 16 vCPUs (Intel Xeon).", "Together these used 24 vCPU-minutes."]}}